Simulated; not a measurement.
{"formula": "CaPtAl4", "space_group": "Pmma", "property": "Bader charges", "method": {"name": "r²SCAN, with Bader's analysis of the density", "program": "our DFT code", "known_error": "In our tests on over 100 crystals, our DFT code's and VASP's mean charges of an element differed by 0.01 e in the median, and by about 0.3 e at most, in perchlorates, where our DFT code's match a calculation with all the electrons."}, "notes": ["Sites are numbered by element in the order of the structure's list, and are given only where an element's atoms differ by 0.05 e or more.", "A Bader charge is not an oxidation state: in a salt it's usually smaller, and in an alloy it also counts how the atoms share the space.", "Our own script averages the atoms' charges, and gives any maximum of the density on a bond between two like atoms of a non-metal or metalloid to those atoms.", "Electrons between the atoms, as in an electride, count as an atom's unless the density has a maximum there.", "The values leave out spin–orbit coupling."], "values": {"mean_charges_e": {"Ca": 1.32, "Pt": -4.75, "Al": 0.86}, "charges_of_unlike_sites_e": {"Al1": 1.52, "Al2": 0.43, "Al3": 0.74}, "mean_basin_volumes_Å3": {"Ca": 14.0, "Pt": 39.7, "Al": 14.6}}, "structure": {"cell": {"a": 7.83, "b": 4.103, "c": 6.979}, "sites": [["Ca", "2e", 0.25, 0, 0.3842], ["Pt", "2e", 0.25, 0, 0.8027], ["Al", "2a", 0, 0, 0], ["Al", "2f", 0.25, 0.5, 0.0531], ["Al", "4j", 0.0614, 0.5, 0.6967]], "relaxed_in": "r²SCAN", "starting_structure": "a calculated one from the Alexandria database"}, "ground_state": {"method": "r²SCAN", "program": "our DFT code", "energy_above_hull_meV_per_atom": 88, "magnetic_order": "none"}, "run_times": {"this_property": ["Our DFT code, r²SCAN single point with Bader charges (12 atoms, 400 k-points): 23 s on 16 vCPUs (Intel Xeon)."]}}